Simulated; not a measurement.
{"formula": "LuBiO4", "space_group": "P2_1/c", "property": "large polarons", "method": {"name": "r²SCAN, by Fröhlich's model and Feynman's solution of it, from the band masses, the Born charges and the vibrations at Γ", "program": "dft", "known_error": "In our tests on six simple semiconductors and halides, the electrons' coupling lay within 20% of the value that follows from measurements in five (listed by Devreese, arXiv:cond-mat/0004497) and was half of it in CuCl (whose measured phonon we took from memory), and holes, edges of d or f bands and compounds of Pb, Bi or Po weren't tested."}, "notes": ["Spin–orbit coupling is left out. Where an edge is made of the levels of Bi, other than s levels, it can change that carrier's mass severalfold, and the other values change with the mass.", "Masses are in electron masses, at the polar phonons' energy from each band edge, and α is the Fröhlich coupling. The model leaves out short-range forces, which can trap a carrier whatever its α.", "Here k is in the reciprocal vectors of the cell that is given.", "The remaining notes are on the crystal's structure and ground state.", "The gap in r²SCAN is typically 20 to 30% too narrow, by our tests."], "caution": "Some of these results are doubtful; see the notes after them.", "structure": {"cell": {"a": 7.676, "b": 5.371, "c": 7.655, "beta": 96.28}, "sites": [["Lu", "4e", 0.1364, 0.2327, 0.3794], ["Bi", "4e", 0.338, 0.7309, 0.1768], ["O", "4e", 0.1036, 0.5154, 0.1702], ["O", "4e", 0.1672, 0.0179, 0.108], ["O", "4e", 0.3272, 0.5855, 0.9235], ["O", "4e", 0.4165, 0.0971, 0.8222]], "relaxed_in": "r²SCAN", "starting_structure": "a guess, made by putting other elements into another crystal's structure, and relaxing or resizing it with learned potentials"}, "values": {"electron_frohlich_coupling": 1.53, "electron_polaron_binding_meV": 66, "electron_polaron_mass_m_e": 0.48, "hole_frohlich_coupling": 5.09, "hole_polaron_binding_meV": 240, "hole_polaron_mass_m_e": null, "mean_longitudinal_polar_phonon_meV": 42}, "ground_state": {"method": "r²SCAN", "program": "dft", "energy_above_hull_meV_per_atom": 0, "magnetic_order": "none"}, "notes_on_the_results": {"notes": ["ε∞ is 5.64 and ε₀ is 25.8, and 1/ε∞ − 1/ε₀, as a mean over directions, is 0.136. The longitudinal polar modes that screen most lie between 12 and 80 meV. One mean stands for them only roughly.", "Electrons, at Γ: the conductivity mass is 0.36, and α uses ⟨√m⟩² = 0.35. Summed over the polar modes, α is 1.53, and with a mean phonon of 42 meV the length √(ħ/2mω) is 16.1 Å. The polaron is bound by 66.4 meV, and its mass is 0.48.", "Holes, at a point near k = (0.34, 0, 0.22): the conductivity mass is 4.1, and α uses ⟨√m⟩² = 4.1. Summed over the polar modes, α is 5.09, and with a mean phonon of 44 meV the length √(ħ/2mω) is 4.6 Å. The polaron is bound by 240 meV, and its mass is 23. With the band's anisotropy, the coupling adds to the polaron's mass, to first order, as α = 6.61 would in a round band. By direction and band, the masses run from about 1.7 to 12 or more, so one mass stands for them only roughly. The polaron's mass counts as no value, since at so strong a coupling it rises steeply with any error in α, and the carrier may trap itself. The conductivity mass and the polaron's mass are unsure, since they depend on how the band is interpolated and averaged between the calculated directions. At Γ the valence bands are within 0.04 eV of this edge, which a parabola with that conductivity mass wouldn't be, so the holes' values are rough.", "Each band within 0.12 eV of an edge is calculated out to 0.4 Å⁻¹ from it, and interpolated smoothly between the calculated directions. The conductivity mass is from the carriers' mean squared speed in those bands, by Boltzmann's weights. Their kT is set to two fifths of the phonons' energy, so that a parabolic band's current would be carried at that energy.", "For the coupling and the range of masses, a band is taken as a parabola in each direction, which understates α and the polaron's mass where it flattens further out. Where it doesn't reach the phonons' energy, the parabola is fitted where it comes nearest to that, and is rough. In the coupling, a split-off band counts by its Boltzmann factor at 300 K, or is left out if it's over 0.04 eV away and flat in some direction. A polaron's mass is the conductivity mass times the factor that Feynman's whole solution gives for the ellipsoid that best fits its band.", "With so narrow a calculated gap, ε∞ and a light band's mass can be far off, and the polarons' values with them."]}, "run_times": {"this_property": ["r²SCAN DFPT Γ-point phonons, permittivity and Born charges with their ground state (24 atoms, 72 k-points, further k-points of its own for the field's response): 12 min on 16 vCPUs (Intel Xeon).", "r²SCAN DFPT Γ-point phonons with their ground state (24 atoms, 280 k-points): 3.6 min on 16 vCPUs (AMD EPYC).", "r²SCAN single point with band energies, 2 runs (24 atoms, 32 k-points): 15 s (bands at 105 k-points) and 20 s (bands at 196 k-points) on 16 vCPUs (AMD EPYC).", "Together these used 4.3 vCPU-hours."]}}